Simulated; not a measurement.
{"formula": "KMnAlF6", "space_group": "Pnma", "property": "relaxed structure and formation energy", "method": {"name": "r²SCAN+U (U = 1.7 eV on Mn)", "program": "dft", "known_error": "On oxides and halides with a U in our tests, it missed measured formation enthalpies by 0.03 eV per atom and volumes by 1% on average. Its competing phases and elements may have used any of our builds. Put on one zero, their energies agreed within 0.13 meV per atom in nine of ten, but about one magnetic run in fifty ended in another state."}, "notes": ["A learned potential took the relaxation's first steps, and DFT finished it. No distortion of lower symmetry was looked for, except any that an order of spins or orbitals brings, so the crystal may be unstable against one.", "The hull is built from a list of measured and predicted phases of these elements, in the same method. Most of those were relaxed by a learned potential and then loosely by DFT, which in a few left the potential's cell as it was.", "The energies of the metals with a U, and of O₂, F₂ and Cl₂, each have a shift that is fitted to measured formation enthalpies.", "In our tests on fluorides of Cr and Co, the method favoured the metal's higher valence by about 0.2 eV per metal atom, which bears on the energy above the hull.", "A label such as F1 counts that element's sites, in the structure's order.", "The formation energy is relative to bcc K, Mn's fitted energy, fcc Al and F₂'s fitted energy.", "Our list of phases has no other structure of this formula, so none was compared.", "In our tests on five chlorides and bromides, the gap in r²SCAN with a U was up to 1.5 eV too narrow. We have tested no fluoride, whose gap may be several eV too narrow.", "r²SCAN+U can choose the wrong magnetic order, or give one to a crystal that really has none."], "structure": {"cell": {"a": 7.043, "b": 7.047, "c": 9.719}, "sites": [["K", "4c", -0.0257, 0.25, 0.3798], ["Mn", "4c", 0.3079, 0.25, 0.7648], ["Al", "4a", 0, 0, 0], ["F", "4c", 0.0714, 0.25, 0.6459], ["F", "4c", 0.4359, 0.25, 0.4998], ["F", "8d", 0.1039, 0.0198, 0.1684], ["F", "8d", 0.2268, 0.0531, 0.9246]], "relaxed_in": "r²SCAN+U (U = 1.7 eV on Mn)", "before_relaxation": {"source": "a guess, made by putting other elements into another crystal's structure, and relaxing or resizing it with learned potentials", "space_group": "Pnma", "cell": {"a": 7.069, "b": 7.065, "c": 9.816}, "sites": [["K", "4c", 0.0015, 0.25, 0.3826], ["Mn", "4c", 0.301, 0.25, 0.7657], ["Al", "4a", 0, 0, 0], ["F", "4c", 0.0665, 0.25, 0.6443], ["F", "4c", 0.4425, 0.25, 0.488], ["F", "8d", 0.1104, 0.0075, 0.1648], ["F", "8d", 0.2236, 0.0526, 0.9215]]}}, "values": {"formation_energy_eV_per_atom": -3.439, "energy_above_hull_meV_per_atom": 0, "band_gap_eV": 4.57, "gap_is_direct": false, "least_direct_gap_eV": 4.62, "density_g_per_cm3": 3.24, "volume_Å3_per_atom": 13.4, "magnetic_order": "antiferromagnetic", "kind_of_order_is_decided_in_this_method": true, "net_moment_μB_per_formula_unit": 0.0, "dimensions_of_bonding": 3, "is_polar": false, "nearest_neighbours_Å": {"Al–F": 1.8, "Mn–F": 2.03, "K–F": 2.67}, "neighbours": {"K": "9 F at 2.67 to 3.11 Å [3 more F at 3.45 to 3.55 Å]", "Mn": "7 F (6 at 2.03 to 2.21 and 1 at 2.73 Å) [distorted MnF₇ pentagonal bipyramid]", "Al": "6 F (4 at 1.80 and 2 at 1.82 Å) [AlF₆ octahedron]", "F1": "2 Mn at 2.03 and 2.05 Å (120° apart) and 1 K at 2.67 Å", "F2": "2 Al at 1.82 Å (151° apart) and 1 Mn at 2.73 Å", "F3": "1 Al at 1.80 Å, 1 Mn at 2.21 Å (Al–F–Mn 116°) and 2 K at 2.77 and 3.11 Å", "F4": "1 Al at 1.80 Å, 1 Mn at 2.16 Å (Al–F–Mn 131°) and 2 K at 2.93 and 3.03 Å"}, "shortest_distances_of_other_pairs_Å": {"Mn–Al": 3.4, "Al–Al": 3.52, "Mn–Mn": 3.53, "K–Mn": 3.65, "K–Al": 3.95}, "lowest_mixture_of_other_formulas": [{"formula": "KAlF4", "space_group": "P2_1/m", "share_of_atoms": 0.667, "formation_energy_eV_per_atom": -3.667, "structure_is_from": "the Materials Project"}, {"formula": "MnF2", "space_group": "P4_2/mnm", "share_of_atoms": 0.333, "formation_energy_eV_per_atom": -2.953, "structure_is_from": "the Materials Project"}], "energy_above_that_mixture_meV_per_atom": -10}, "notes_on_the_results": {"notes": ["Through its 7 F, Mn shares edges with 2 Al, and corners with 2 Mn and 2 Al. Through its 6 F, Al shares edges with 2 Mn, and corners with 2 Mn and 2 Al (Al–F–Al 151°). That count leaves out K.", "The relaxed crystal is itself among the listed phases, one built by analogy with a form of KCuAlF₆.", "Occupations of the d shells' natural orbitals, out of 1 for each spin, with U = 1.7 eV on Mn: Mn, majority 1.00 × 4, 0.99 and minority 0.08, 0.05, 0.03 × 2, 0.02.", "The band gap is indirect, from a point near k = (0.5, 0.3, 0) to Γ. The least direct gap lies at Γ. Here k is in the reciprocal axes of the conventional cell."]}, "run_times": {"relaxation_and_ground_state": ["The learned potential PET-OMat, first guess at the structure, which DFT may not use (36 atoms): 11 s on 4 vCPUs (AMD EPYC).", "r²SCAN+U single point, 10 runs (spin-polarised): from 12 s (36 atoms, 18 k-points, light settings) to 70 s (36 atoms, 90 k-points) on 16 vCPUs (Intel Xeon), summing to 4.0 min.", "r²SCAN+U single point, 5 runs (36 atoms, spin-polarised, light settings): from 54 s to 73 s (both of those: 18 k-points) on 4 vCPUs (Intel Xeon), summing to 5.1 min.", "r²SCAN+U relaxation (36 atoms, 24 k-points, spin-polarised, 7 steps): 44 s on 16 vCPUs (Intel Xeon).", "r²SCAN+U single point with band energies, 2 runs (36 atoms, 90 k-points, spin-polarised): 85 s (bands at 58 k-points) and 95 s (bands at 16 k-points) on 16 vCPUs (Intel Xeon).", "Together these used 2.4 vCPU-hours."]}}